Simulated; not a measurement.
{"formula": "SrMg2PtZn", "space_group": "I4mm", "property": "plasma frequency and Fermi velocity", "method": {"name": "r²SCAN", "program": "The DFT code and BoltzTraP2 26.3.1", "known_error": "In our tests on 28 metals, its plasma frequencies missed the measured ones by 13% in the median and were mostly too high, most of all in the magnets Fe and FeSn, at 1.7 and 2.6 times the measured."}, "notes": ["BoltzTraP2 interpolated the bands from 180 irreducible k-points. The sums over the Fermi surface are at 300 K, without spin–orbit coupling. The plasma frequency is Drude's, unscreened. All electrons are taken to have one mean free path λ, which isn't calculated. Correlations that make electrons heavier are left out."], "values": {"plasma_frequency_eV": 5.05, "rms_fermi_velocity_1e5_m_per_s": 7.04, "resistivity_times_mean_free_path_1e-16_ohm_m2": 14.9, "lowest_plasma_frequency_eV": 5.04, "highest_plasma_frequency_eV": 5.05, "resistivity_times_mean_free_path_along_best_axis_1e-16_ohm_m2": 14.3, "resistivity_times_mean_free_path_along_worst_axis_1e-16_ohm_m2": 16.3}, "structure": {"cell": {"a": 4.374, "c": 11.944}, "sites": [["Sr", "2a", 0, 0, 0], ["Mg", "4b", 0, 0.5, 0.2365], ["Pt", "2a", 0, 0, 0.6051], ["Zn", "2a", 0, 0, 0.3936]], "relaxed_in": "r²SCAN", "starting_structure": "a calculated one from the Open Quantum Materials Database"}, "ground_state": {"method": "r²SCAN", "program": "dft", "energy_above_hull_meV_per_atom": 34, "magnetic_order": "none"}, "notes_on_the_results": {"notes": ["The plasma frequency is 5.05 eV in the ab plane and 5.04 along c, with a root mean square of 5.05. On their own k-mesh, these sums have 0.45 states per eV and atom at the Fermi level.", "The resistivity times λ is 14.3 × 10⁻¹⁶ Ω m² in the ab plane and 16.3 along c, with a harmonic mean of 14.9."]}, "run_times": {"this_property": ["r²SCAN single point with band energies, 3 runs (5 atoms, 400 k-points): from 14 s (bands at 87 k-points) to 32 s (bands at 320 k-points) on 4 vCPUs (AMD EPYC), summing to 67 s.", "BoltzTraP2, band interpolation and Boltzmann transport, 2 runs (5 atoms, 5 bands): 12 s (87 irreducible k-points) and 13 s (180 irreducible k-points) on 4 vCPUs (Intel Xeon).", "Together these used 6.1 vCPU-minutes."]}}